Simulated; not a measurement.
{"formula": "KPu(PO4)2", "space_group": "C2/m", "property": "magnetic ground state among collinear orders", "method": {"name": "r²SCAN", "program": "dft", "known_error": "On compounds of Ce, Yb and the actinides in our tests, it told rightly whether a magnet has a net moment or is an antiferromagnet in 29 of 41, and gave moments to 30 of 43 that have no magnetic order."}, "notes": ["The moments are spins alone, and a site's is that within a sphere whose radius is about 0.4 of its atom's shortest bond.", "A label such as O1 counts that element's sites, in the structure's order.", "The values with spin–orbit coupling rest on a further run, with no atom moved and the spins started along c. All the others leave it out. A small change in an actinide's spin doesn't show that the coupling matters little.", "A partly filled 5f shell has several states in r²SCAN, and a calculation can end in one that is up to 0.1 eV per atom above the lowest, with another gap and another ranking of the magnetic orders.", "The moments on plutonium are the spins alone, without the orbital moment, which opposes the spin and is usually as large or larger. The real moments on plutonium, and their order, may be quite different, or they may vanish.", "r²SCAN puts the filled 5f levels of plutonium too high and the empty ones too low, so the real gap may be much wider than r²SCAN's, as it was by 1.5 to 2 eV in our tests of three dioxides."], "caution": "Some of these results are doubtful; see the notes after them.", "structure": {"cell": {"a": 8.535, "b": 5.497, "c": 8.155, "beta": 93.28}, "sites": [["K", "2a", 0, 0, 0], ["Pu", "2c", 0, 0, 0.5], ["P", "4i", 0.3663, 0, 0.7141], ["O", "4i", 0.2434, 0, 0.5634], ["O", "4i", 0.2998, 0, 0.8773], ["O", "8j", 0.029, 0.2716, 0.3136]], "relaxed_in": "r²SCAN", "starting_structure": "a calculated one from the Alexandria database"}, "values": {"magnetic_order": "ferromagnetic", "kind_of_order_is_decided_in_this_method": false, "net_moment_μB_per_formula_unit": 3.0, "magnetisation_T": 0.18, "site_moments_μB": {"Pu": 2.81, "O1": -0.03, "O3": -0.03}, "with_spin_orbit": {"sizes_of_spin_moments_μB": {"Pu": 2.62}, "net_spin_moment_μB_per_formula_unit": 2.85}, "without_it_on_the_same_k_points": {"sizes_of_spin_moments_μB": {"Pu": 2.81}, "net_spin_moment_μB_per_formula_unit": 3.0}, "list_of_orders_from_another_structure_or_filling": [{"order": "spins opposed in half of the Pu–Pu pairs at 5.08 Å and none at 8.13 Å", "energy_meV_per_magnetic_atom": -30}, {"order": "spins opposed in half of the Pu–Pu pairs at 5.08 Å and all at 8.13 Å", "energy_meV_per_magnetic_atom": -30}, {"order": "spins opposed in all of the Pu–Pu pairs at 5.08 Å and all at 8.13 Å", "energy_meV_per_magnetic_atom": -29}, {"order": "spins opposed in all of the Pu–Pu pairs at 5.08 Å and none at 8.13 Å", "energy_meV_per_magnetic_atom": -29}, {"order": "parallel spins", "energy_meV_per_magnetic_atom": 0}]}, "ground_state": {"method": "r²SCAN", "program": "dft", "energy_above_hull_meV_per_atom": 59}, "notes_on_the_results": {"notes": ["By their coarse meshes of k-points, the list's energies can be several meV off.", "The magnetic order is undecided, since an order that lay near or below parallel spins in rougher runs has no final run on this structure. The values are for the lowest that has one.", "This is the lowest state found from seven collinear starts. The list's distances and energies, per Pu, are from rougher runs with fewer k-points, on the structure to which parallel spins first relaxed. With the two compared states relaxed and with the full k-points, the best other state lies 2.6 meV per Pu higher. The list leaves out further states, from 0.0 up.", "Parallel spins gain 39 meV per Pu by a distortion that changes the crystal's symmetry, to which an opposed order led. Much of that gain may come from another filling of the f orbitals, and not from the atoms' moves.", "A distortion to a lower symmetry shifts atoms by up to 0.06 Å, which is averaged out in the structure that is given.", "Another order, which lay level with parallel spins in the rougher runs, has no final run on this state's structure. So their lead may be smaller.", "The list is from before parallel spins gained 39 meV per Pu, so its differences hold much of that gain, and aren't couplings of the spins."]}}